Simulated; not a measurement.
{"material": "monolayer Sb₂Te₃ on Rh(111)", "family": "contacts to monolayer semiconductors", "design": {"channel": "Sb2Te3", "contact": "Rh", "face": null}, "system": "monolayer Sb₂Te₃ on Rh(111)", "channel": "Sb₂Te₃", "contact": "Rh", "contact_structure": "fcc", "contact_face": "(111)", "method": "One unstrained sheet on a slab of the contact, relaxed in r²SCAN+rVV10 by our DFT code, with 0.1 eV of Gaussian smearing, from a structure that the learned potential PET-MAD had chosen and relaxed. The free sheet's HSE06 band edges, with spin–orbit shifts from r²SCAN in VASP, are placed by the electrostatic potential at the sheet's innermost atoms. The values are the cells' weighted mean.", "check_against_measurements": {"summary": "Against published spectra of 18 monolayers on clean conductors (such as those of Bruix et al.), hole barriers were 0.20 eV off (root mean square, and 0.64 at worst), and the change from one channel to another 0.13 eV off, while three monolayer transistors' electron barriers (Xing et al. and Liu et al.) were 0.16 to 0.63 eV under the calculated ones. The change from one contact to another is much less sure: in those spectra it was 0.23 eV off, no better than predicting no change (0.20), and in devices, mostly of thicker flakes that were calculated as one sheet, it was 0.34 eV off against 0.42, a gain that rests on one laboratory's series, with only 5 of 14 large calculated changes measured at half their size or more. One more measured contact gave no result, as its relaxation didn't settle. A later comparison, with one spectrum each of MoSSe, WSSe, PtTe₂, phosphorene, arsenene and PbI₂ (such as that of Sakano et al.), was worse: their hole barriers were 0.38 eV off (0.73 for phosphorene), and a change of channel 0.41 eV, against 0.73 for predicting none. Beyond those, only the dichalcogenides of Mo and W, PtSe₂, InSe and GaSe were compared. The other properties, the metallic compounds and most of the other contacts weren't.", "properties": {"electron barrier": {"bar": "missed, with an error of 0.23 eV in a change of contact in spectra, against 0.20 for predicting no change, though it met the bar in devices and, over all the spectra, for a change of channel", "least_change_taken_as_resolved": "0.45 eV"}, "hole barrier": {"bar": "missed, with an error of 0.23 eV in a change of contact in spectra, against 0.20 for predicting no change, though it met the bar in devices and, over all the spectra, for a change of channel", "least_change_taken_as_resolved": "0.45 eV"}}, "failed": {"a barrier's change between two contacts, against spectra": "an error in a change of 0.23 eV, against a bar of 0.40 and 0.20 for predicting no change, though it beat that against devices"}}, "limits": "This is an ideal, clean and static contact to an undoped sheet, unlike a metal that is evaporated straight onto one. The free sheet's edges are moved rigidly, which leaves out the contact's screening of the gap and the mixing of their states. Barriers read from transistors can be far lower. Only pure Fe, Co and Ni have spin, and no charge density wave is looked for, though a contact's free top layer can relax into one. The sheet can shift one thin slab's work function by up to about 0.3 eV.", "caution": "Some of these results are doubtful; see the notes after them.", "definitions": "The electron barrier is the sheet's conduction edge less the Fermi level, and the hole barrier the Fermi level less its valence edge. The spacing is between the two facing planes of atoms. The work of separation parts the two without letting either relax.", "free_sheet": {"structure": "quintuple layer", "lattice_A": [4.263, 4.263], "ionisation_energy_eV": 5.16, "electron_affinity_eV": 4.426}, "values": {"electron_barrier_eV": -0.144, "hole_barrier_eV": 0.878, "work_function_of_slab_underside_eV": 5.132, "vacuum_level_change_on_adding_sheet_eV": -0.642, "rigid_work_of_separation_J_per_m2": 2.0, "spacing_between_outer_planes_A": 2.207}, "cells": [{"contact_thickness": "4 planes", "contact_strains": [0.0422, 0.0422], "area_A2": 47.22, "weight": 0.5, "values": {"electron_barrier_eV": -0.141, "hole_barrier_eV": 0.875, "work_function_of_slab_underside_eV": 5.109, "vacuum_level_change_on_adding_sheet_eV": -0.62, "rigid_work_of_separation_J_per_m2": 1.989, "spacing_between_outer_planes_A": 2.205}, "largest_force_eV_per_A": 0.019, "structure_from_learned_potential": {"cell_A": [[0.0, 7.384, 0.0], [-6.395, -3.692, 0.0], [0.0, 0.0, 30.112]], "symbols": ["Sb", "Sb", "Te", "Te", "Te", "Sb", "Sb", "Te", "Te", "Te", "Sb", "Sb", "Te", "Te", "Te", "Rh", "Rh", "Rh", "Rh", "Rh", "Rh", "Rh", "Rh", "Rh", "Rh", "Rh", "Rh", "Rh", "Rh", "Rh", "Rh", "Rh", "Rh", "Rh", "Rh", "Rh", "Rh", "Rh", "Rh", "Rh", "Rh", "Rh", "Rh"], "positions_A": [[-10.623, 1.247, 17.419], [-10.662, 3.69, 21.426], [-8.465, 2.478, 19.378], [-10.633, 1.253, 23.112], [-10.657, 3.69, 15.432], [-6.396, 1.191, 17.416], [-6.397, 3.696, 21.382], [-4.305, 2.508, 19.382], [-6.386, 1.204, 23.112], [-6.395, 3.693, 15.826], [-8.566, 4.937, 17.418], [-8.524, 7.384, 21.41], [-6.41, 6.096, 19.379], [-8.558, 4.937, 23.112], [-8.526, 7.384, 15.475], [-0.0, -0.0, 13.306], [-0.91, 2.626, 13.34], [-2.717, 0.524, 13.339], [-4.583, -1.602, 13.337], [-1.819, 5.281, 13.341], [-3.664, 3.166, 13.34], [-5.49, 1.076, 13.34], [-5.177, 2.637, 11.21], [-6.09, -2.11, 11.21], [-1.523, -0.527, 11.21], [-3.35, 4.747, 11.21], [-0.609, 4.22, 11.21], [-2.436, 2.11, 11.21], [-4.263, 0.0, 11.21], [-3.959, 1.582, 9.083], [-4.872, 4.22, 9.083], [-0.304, 5.802, 9.083], [-2.132, 3.692, 9.083], [-5.786, -0.527, 9.083], [-1.218, 1.055, 9.083], [-3.045, -1.055, 9.083], [-2.741, 0.527, 7.0], [-3.654, 3.165, 7.0], [-5.481, 1.055, 7.0], [-0.914, 2.637, 7.0], [-4.568, -1.582, 7.0], [-6.395, 3.692, 7.0], [-1.827, 5.274, 7.0]]}, "structure_after_dft": {"cell_A": [[0.0, 7.384, 0.0], [-6.395, -3.692, 0.0], [0.0, 0.0, 30.112]], "symbols": ["Sb", "Sb", "Te", "Te", "Te", "Sb", "Sb", "Te", "Te", "Te", "Sb", "Sb", "Te", "Te", "Te", "Rh", "Rh", "Rh", "Rh", "Rh", "Rh", "Rh", "Rh", "Rh", "Rh", "Rh", "Rh", "Rh", "Rh", "Rh", "Rh", "Rh", "Rh", "Rh", "Rh", "Rh", "Rh", "Rh", "Rh", "Rh", "Rh", "Rh", "Rh"], "positions_A": [[-10.614, 1.251, 17.367], [-10.657, 3.694, 21.366], [-8.496, 2.451, 19.36], [-10.67, 1.241, 23.062], [-10.658, 3.692, 15.422], [-6.399, 1.183, 17.364], [-6.394, 3.694, 21.408], [-4.264, 2.496, 19.358], [-6.38, 1.242, 23.062], [-6.394, 3.693, 15.822], [-8.566, 4.951, 17.364], [-8.525, 7.387, 21.294], [-6.419, 6.138, 19.36], [-8.524, 4.911, 23.062], [-8.527, 7.385, 15.429], [0.0, -0.0, 13.328], [-0.91, 2.617, 13.35], [-2.714, 0.517, 13.362], [-4.59, -1.6, 13.362], [-1.811, 5.288, 13.35], [-3.674, 3.172, 13.35], [-5.486, 1.083, 13.362], [-5.177, 2.637, 11.211], [-6.09, -2.11, 11.211], [-1.523, -0.527, 11.211], [-3.35, 4.747, 11.211], [-0.609, 4.22, 11.211], [-2.436, 2.11, 11.211], [-4.263, 0.0, 11.211], [-3.959, 1.582, 9.114], [-4.872, 4.22, 9.114], [-0.304, 5.802, 9.114], [-2.132, 3.692, 9.114], [-5.786, -0.527, 9.114], [-1.218, 1.055, 9.114], [-3.045, -1.055, 9.114], [-2.741, 0.527, 7.023], [-3.654, 3.165, 7.023], [-5.481, 1.055, 7.023], [-0.914, 2.637, 7.023], [-4.568, -1.582, 7.023], [-6.395, 3.692, 7.023], [-1.827, 5.274, 7.023]]}}, {"contact_thickness": "5 planes", "contact_strains": [0.0422, 0.0422], "area_A2": 47.22, "weight": 0.5, "values": {"electron_barrier_eV": -0.147, "hole_barrier_eV": 0.881, "work_function_of_slab_underside_eV": 5.156, "vacuum_level_change_on_adding_sheet_eV": -0.664, "rigid_work_of_separation_J_per_m2": 2.011, "spacing_between_outer_planes_A": 2.209}, "largest_force_eV_per_A": 0.026, "structure_from_learned_potential": {"cell_A": [[0.0, 7.384, 0.0], [-6.395, -3.692, 0.0], [0.0, 0.0, 32.266]], "symbols": ["Sb", "Sb", "Te", "Te", "Te", "Sb", "Sb", "Te", "Te", "Te", "Sb", "Sb", "Te", "Te", "Te", "Rh", "Rh", "Rh", "Rh", "Rh", "Rh", "Rh", "Rh", "Rh", "Rh", "Rh", "Rh", "Rh", "Rh", "Rh", "Rh", "Rh", "Rh", "Rh", "Rh", "Rh", "Rh", "Rh", "Rh", "Rh", "Rh", "Rh", "Rh", "Rh", "Rh", "Rh", "Rh", "Rh", "Rh", "Rh"], "positions_A": [[-5.821, 4.412, 19.571], [-5.786, 6.865, 23.562], [-3.669, 5.575, 21.532], [-5.817, 4.416, 25.266], [-5.786, 6.857, 17.628], [-1.49, 4.412, 19.578], [-1.525, 6.864, 23.576], [0.669, 5.649, 21.531], [-1.497, 4.43, 25.265], [-1.521, 6.855, 17.585], [-3.654, 8.048, 19.566], [-3.657, 10.559, 23.54], [-1.566, 9.369, 21.53], [-3.65, 8.068, 25.265], [-3.653, 10.55, 17.976], [0.021, -0.003, 15.482], [-0.922, 2.64, 15.485], [-2.746, 0.546, 15.483], [-4.565, -1.592, 15.484], [-1.841, 5.26, 15.481], [-3.653, 3.164, 15.455], [-5.474, 1.061, 15.485], [-5.177, 2.637, 13.372], [-6.09, -2.11, 13.372], [-1.523, -0.527, 13.372], [-3.35, 4.747, 13.372], [-0.609, 4.22, 13.372], [-2.436, 2.11, 13.372], [-4.263, 0.0, 13.372], [-3.959, 1.582, 11.218], [-4.872, 4.22, 11.218], [-0.304, 5.802, 11.218], [-2.132, 3.692, 11.218], [-5.786, -0.527, 11.218], [-1.218, 1.055, 11.218], [-3.045, -1.055, 11.218], [-2.741, 0.527, 9.074], [-3.654, 3.165, 9.074], [-5.481, 1.055, 9.074], [-0.914, 2.637, 9.074], [-4.568, -1.582, 9.074], [-6.395, 3.692, 9.074], [-1.827, 5.274, 9.074], [-1.523, -0.527, 7.0], [-2.436, 2.11, 7.0], [-4.263, 0.0, 7.0], [-6.09, -2.11, 7.0], [-3.35, 4.747, 7.0], [-5.177, 2.637, 7.0], [-0.609, 4.22, 7.0]]}, "structure_after_dft": {"cell_A": [[0.0, 7.384, 0.0], [-6.395, -3.692, 0.0], [0.0, 0.0, 32.266]], "symbols": ["Sb", "Sb", "Te", "Te", "Te", "Sb", "Sb", "Te", "Te", "Te", "Sb", "Sb", "Te", "Te", "Te", "Rh", "Rh", "Rh", "Rh", "Rh", "Rh", "Rh", "Rh", "Rh", "Rh", "Rh", "Rh", "Rh", "Rh", "Rh", "Rh", "Rh", "Rh", "Rh", "Rh", "Rh", "Rh", "Rh", "Rh", "Rh", "Rh", "Rh", "Rh", "Rh", "Rh", "Rh", "Rh", "Rh", "Rh", "Rh"], "positions_A": [[-5.83, 4.415, 19.513], [-5.784, 6.86, 23.39], [-3.72, 5.62, 21.498], [-5.794, 4.335, 25.221], [-5.785, 6.858, 17.577], [-1.483, 4.428, 19.512], [-1.522, 6.859, 23.561], [0.652, 5.577, 21.497], [-1.572, 4.439, 25.222], [-1.521, 6.859, 17.564], [-3.646, 8.043, 19.511], [-3.653, 10.553, 23.58], [-1.497, 9.384, 21.496], [-3.594, 8.115, 25.221], [-3.653, 10.552, 17.97], [0.029, -0.008, 15.505], [-0.931, 2.639, 15.489], [-2.748, 0.557, 15.506], [-4.56, -1.598, 15.489], [-1.849, 5.254, 15.506], [-3.654, 3.165, 15.476], [-5.471, 1.07, 15.489], [-5.177, 2.637, 13.374], [-6.09, -2.11, 13.374], [-1.523, -0.527, 13.374], [-3.35, 4.747, 13.374], [-0.609, 4.22, 13.374], [-2.436, 2.11, 13.374], [-4.263, 0.0, 13.374], [-3.959, 1.582, 11.231], [-4.872, 4.22, 11.231], [-0.304, 5.802, 11.231], [-2.132, 3.692, 11.231], [-5.786, -0.527, 11.231], [-1.218, 1.055, 11.231], [-3.045, -1.055, 11.231], [-2.741, 0.527, 9.106], [-3.654, 3.165, 9.106], [-5.481, 1.055, 9.106], [-0.914, 2.637, 9.106], [-4.568, -1.582, 9.106], [-6.395, 3.692, 9.106], [-1.827, 5.274, 9.106], [-1.523, -0.527, 7.022], [-2.436, 2.11, 7.022], [-4.263, 0.0, 7.022], [-6.09, -2.11, 7.022], [-3.35, 4.747, 7.022], [-5.177, 2.637, 7.022], [-0.609, 4.22, 7.022]]}}], "notes_on_the_results": {"notes": ["in the slab's own method the sheet's conduction edge lies at +0.09 eV from the Fermi level, so with 0.1 eV of smearing electrons enter that band and hold the Fermi level there; the electron barrier uses HSE06's edge with its spin–orbit shift, which lies at −0.23 eV from that one", "a negative electron barrier means that there is none, and its size is overstated, by up to 0.23 eV, since in the slab's own method, which has no spin–orbit coupling, that band begins to fill so much later", "the sheet is chemically bound, by over 1 J/m², so mixed states may lie in its gap, and the barriers only say where the free sheet's edges would lie"]}, "run_times": ["starting structure from the learned potential PET-MAD, 2 runs (43 to 50 atoms): 34 to 45 s each on 16 vCPUs (AMD EPYC).", "r²SCAN+rVV10 relaxation in our DFT code, 2 runs (43 to 50 atoms): 267 to 379 s each on 16 vCPUs (AMD EPYC).", "r²SCAN+rVV10 single point in our DFT code, 2 runs (43 to 50 atoms): 350 to 485 s each on 16 vCPUs (Intel Xeon).", "r²SCAN+rVV10 single points on the whole and its two parts in our DFT code, 2 runs (43 to 50 atoms): 144 to 221 s each on 16 vCPUs (AMD EPYC, Intel Xeon)."]}